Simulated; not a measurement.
{"material": "amorphous SiO₂/largely crystalline HfO₂ with an oxide layer of 75% Sr and 25% Zr", "family": "dipole layers between amorphous silica and largely crystalline hafnia", "design": {"dopant": "Sr", "codopant": "Zr", "share": 25}, "added_cations_1e14_per_cm2": {"Sr": 5.44, "Zr": 1.81}, "method": "Learned potentials made this structure. NEP89 quenched the two films, and PET-MAD relaxed them, and then, with every mass set to 25 u, melted the middle of the stack at 5000 K, held it at 3200 K for 4.5 ps, cooled it to 1400 K in 9 ps and then to 100 K, and relaxed it. r²SCAN at 500 eV (PAW, Γ point, dipole correction) then relaxed it for up to 12 steps, towards 0.12 eV/Å. Atoms tagged 0 stayed where the potentials put them, and those tagged 2 moved as one body. The undoped stacks' and crystalline oxides' values were calculated beforehand in the DFT code, with the same PAW files. A threshold shift is the vacuum step of a blank, which is the same stack with a layer of HfO₂, less this stack's.", "check_against_measurements": "This method missed its check: for six elements, differences between mean shifts were 0.32 V off, where 0.25 was allowed and predicting no change gives 0.44. That supports a large change's direction, and not its size. The other quantities are unchecked. Measured with Sr alone, in other stacks: the most negative of five caps of unknown dose (Kirsch et al., Applied Physics Letters, 2008), whose shifts were 0.25 to 0.6 V in size (Sivasubramani et al., VLSI Symposium 2007). No measured shift was compared for Zr.", "limits": "There is no silicon channel, gate metal or fixed charge, and the layer was put at the interface by hand. The potentials have no explicit long-range electrostatics. PET-MAD's energies favour large dipoles more than r²SCAN's do, so it probably exaggerates differences between layers. The slab's free faces can set its gap. The melt's height is fixed by an assumed volume for each oxide, which the added thickness mostly repeats.", "note": "This is one small glass. Its step scatters from glass to glass by 0.6 to 1.2 V, depending on the layer, so only the mean of many is a prediction. A state's shares are as the DFT code divides it among the atoms, and another division would give other shares.", "zero_of_the_shifts": "The blank only adds HfO₂ to HfO₂, which should shift nothing, yet its vacuum step lies 0.26 ± 0.05 V from that of the stack with no layer, for an unknown cause. So the zero of these shifts is unsure by about that much, and those from the blank were mostly more negative than the measured ones.", "threshold_shift_of_all_cells_V": {"mean": -1.057, "standard_error": 0.075, "cells": 128, "mean_from_the_stack_with_no_layer": -0.793}, "r2SCAN": {"vacuum_step_hafnia_less_silica_eV": -0.285, "slab_gap_eV": 4.148, "highest_filled_state_shares": {"O": 0.94, "Si": 0.0, "Hf": 0.02, "Sr": 0.02, "Zr": 0.01}, "lowest_empty_state_shares": {"O": 0.71, "Si": 0.21, "Hf": 0.0, "Sr": 0.08, "Zr": 0.0}, "threshold_shift_V": -1.26, "largest_force_left_eV_per_angstrom": 0.07, "dopants": {"Sr": {"effective_coordination_number": 4.98, "oxygen_bond_angstrom": 2.509, "share_of_its_oxygens_on_Si": 0.61, "share_of_its_oxygens_on_Hf": 0.39}, "Zr": {"effective_coordination_number": 5.35, "oxygen_bond_angstrom": 2.085, "share_of_its_oxygens_on_Si": 0.36, "share_of_its_oxygens_on_Hf": 0.64}}, "Si_O_Si_bridges": 41, "oxygens_on_one_Si": 14, "O_O_bonds": 0}, "structure_from_the_learned_potentials": {"cell_angstrom": [10.5, 10.5, 29.0], "elements": "O Si Si Si O O O Si O O O O O O O Si O O Si Si O O Si O O Si O O Si O Si O Si O Si O O O Si O O O O O Si Si O O O Si O O O O Si O O Si O O O O O Si O Si O Si Si Si O O O O O Hf O Hf O O Hf Hf Hf Hf Hf O O O Hf O O O O Hf O Hf O O O O O O O O O O O O O Hf O Hf Hf O Hf Hf O O O O Hf Hf O O O Hf O O Hf O Hf Hf Hf O O O Hf O O O O Hf O O O Sr Zr O O Sr O Sr O O O O O Zr O Sr Sr Sr", "tags": "111010100110101011000100100011101000011111101111011010101000010100111010111121111111212121222221221212221222122122211111211122211122221122122121111111111111111111", "positions_angstrom": [[10.068, 9.56, 12.53], [6.594, 9.815, 10.272], [5.281, 8.162, 14.78], [6.634, 8.382, 7.362], [0.136, 4.347, 13.859], [3.826, 2.789, 8.677], [8.088, 9.963, 10.871], [9.465, 2.589, 8.129], [0.504, 2.255, 7.666], [5.802, 8.703, 11.228], [0.739, 5.801, 10.237], [0.215, 10.23, 7.623], [5.923, 0.818, 10.433], [9.564, 5.928, 5.942], [5.95, 2.191, 12.837], [0.152, 10.073, 5.988], [2.209, 4.846, 12.259], [6.94, 3.437, 10.753], [8.408, 1.641, 5.693], [4.251, 2.934, 7.137], [5.741, 6.997, 7.364], [0.742, 2.469, 12.106], [5.97, 5.375, 7.284], [7.142, 5.053, 6.221], [4.909, 7.286, 16.096], [5.689, 0.572, 5.955], [8.088, 7.968, 6.818], [10.138, 7.206, 8.252], [0.622, 2.302, 10.512], [2.534, 7.38, 11.5], [7.124, 4.958, 10.177], [8.391, 1.663, 7.327], [3.336, 3.622, 9.948], [6.766, 9.087, 8.804], [2.854, 0.858, 6.0], [1.548, 0.157, 5.328], [4.211, 0.313, 5.285], [1.164, 0.851, 9.887], [9.925, 6.575, 9.737], [4.336, 2.999, 11.091], [6.347, 5.989, 11.228], [9.705, 9.064, 15.008], [3.369, 5.245, 10.02], [4.683, 4.481, 6.838], [8.982, 8.843, 11.621], [6.417, 7.412, 12.07], [5.629, 7.1, 13.458], [9.652, 2.503, 9.777], [3.076, 2.492, 6.075], [5.854, 2.283, 11.263], [8.608, 5.615, 9.996], [6.43, 4.784, 8.72], [9.787, 7.915, 10.609], [9.149, 4.119, 7.733], [6.421, 3.984, 16.685], [2.651, 0.53, 7.611], [7.97, 7.807, 12.418], [9.586, 7.378, 6.719], [9.504, 0.503, 5.294], [8.792, 3.213, 5.294], [6.974, 1.133, 5.104], [1.756, 3.313, 9.983], [6.045, 9.573, 6.449], [1.359, 3.69, 13.105], [5.433, 1.809, 6.991], [8.686, 4.574, 6.239], [9.292, 1.047, 14.275], [10.239, 10.294, 14.034], [2.19, 5.94, 10.993], [1.196, 0.878, 8.244], [1.335, 10.378, 14.134], [10.424, 8.464, 5.822], [8.348, 5.118, 19.758], [10.21, 0.26, 18.321], [8.466, 10.336, 20.08], [8.438, 6.572, 18.229], [10.114, 1.286, 22.081], [3.32, 4.213, 19.744], [4.88, 8.173, 20.086], [1.63, 4.36, 16.424], [4.791, 1.446, 18.344], [10.24, 4.165, 19.696], [10.148, 9.202, 19.738], [6.794, 9.087, 19.824], [6.614, 5.065, 23.469], [1.549, 5.145, 19.632], [4.865, 9.017, 23.834], [4.903, 2.683, 20.197], [4.865, 7.649, 22.363], [3.071, 7.796, 18.172], [3.11, 3.814, 21.884], [6.614, 6.533, 22.075], [10.117, 3.814, 21.886], [10.113, 5.063, 23.472], [3.112, 1.285, 22.078], [8.429, 1.248, 18.647], [4.861, 3.768, 23.834], [1.366, 9.014, 23.835], [6.581, 5.31, 17.714], [10.113, 6.533, 22.079], [1.364, 10.368, 20.067], [1.366, 3.767, 23.846], [1.363, 0.956, 23.896], [8.364, 0.96, 23.895], [10.019, 2.724, 18.309], [8.36, 6.212, 23.893], [6.621, 3.812, 21.886], [4.865, 0.958, 23.888], [10.178, 5.566, 18.056], [4.864, 2.399, 22.362], [6.621, 9.062, 21.88], [1.369, 1.389, 18.67], [1.363, 7.648, 22.361], [1.363, 6.21, 23.893], [8.364, 7.65, 22.361], [1.66, 6.033, 17.534], [3.128, 2.764, 18.315], [9.467, 8.343, 18.01], [1.312, 2.68, 20.251], [1.259, 7.869, 20.218], [10.114, 10.31, 23.466], [2.901, 9.001, 19.789], [7.646, 3.525, 15.787], [6.432, 2.874, 18.006], [3.116, 6.534, 22.079], [6.616, 10.314, 23.465], [10.116, 9.063, 21.879], [8.177, 2.606, 20.224], [6.629, 4.054, 19.786], [8.4, 7.773, 20.224], [1.363, 2.401, 22.37], [8.366, 2.403, 22.368], [3.113, 10.31, 23.465], [8.369, 3.768, 23.845], [7.919, 0.371, 16.91], [1.36, 7.254, 16.079], [3.113, 5.063, 23.47], [6.618, 1.285, 22.076], [6.268, 0.324, 19.031], [4.866, 6.21, 23.896], [8.367, 9.017, 23.836], [4.891, 6.816, 18.098], [3.113, 9.062, 21.878], [5.055, 5.361, 19.911], [1.641, 1.502, 16.605], [2.472, 9.483, 16.094], [2.991, 2.918, 16.118], [6.614, 9.072, 15.043], [5.021, 3.984, 15.832], [2.693, 9.528, 12.357], [4.064, 9.071, 14.272], [4.701, 4.43, 13.387], [2.573, 3.098, 14.052], [3.282, 0.096, 18.554], [8.357, 6.871, 16.213], [3.576, 5.295, 17.93], [6.726, 7.978, 18.126], [8.237, 8.915, 16.323], [4.547, 1.408, 16.396], [10.162, 6.611, 14.612], [10.018, 2.874, 15.739], [6.762, 1.223, 14.871]]}, "structure_after_r2SCAN": {"cell_angstrom": [10.5, 10.5, 29.0], "elements": "O Si Si Si O O O Si O O O O O O O Si O O Si Si O O Si O O Si O O Si O Si O Si O Si O O O Si O O O O O Si Si O O O Si O O O O Si O O Si O O O O O Si O Si O Si Si Si O O O O O Hf O Hf O O Hf Hf Hf Hf Hf O O O Hf O O O O Hf O Hf O O O O O O O O O O O O O Hf O Hf Hf O Hf Hf O O O O Hf Hf O O O Hf O O Hf O Hf Hf Hf O O O Hf O O O O Hf O O O Sr Zr O O Sr O Sr O O O O O Zr O Sr Sr Sr", "tags": "111010100110101011000100100011101000011111101111011010101000010100111010111121111111212121222221221212221222122122211111211122211122221122122121111111111111111111", "positions_angstrom": [[10.002, 9.44, 12.56], [6.561, 9.785, 10.28], [5.098, 7.99, 14.747], [6.634, 8.382, 7.362], [0.012, 4.204, 13.844], [3.826, 2.789, 8.677], [8.047, 9.909, 10.896], [9.465, 2.589, 8.129], [0.504, 2.255, 7.666], [5.759, 8.661, 11.21], [0.698, 5.735, 10.211], [0.215, 10.23, 7.623], [5.911, 0.793, 10.414], [9.564, 5.928, 5.942], [5.898, 2.127, 12.833], [0.152, 10.073, 5.988], [2.103, 4.744, 12.26], [6.915, 3.405, 10.749], [8.408, 1.641, 5.693], [4.251, 2.934, 7.137], [5.741, 6.997, 7.364], [0.686, 2.365, 12.097], [5.97, 5.375, 7.284], [7.142, 5.053, 6.221], [4.704, 7.076, 16.032], [5.689, 0.572, 5.955], [8.088, 7.968, 6.818], [10.138, 7.206, 8.252], [0.593, 2.25, 10.508], [2.423, 7.305, 11.547], [7.106, 4.924, 10.18], [8.391, 1.663, 7.327], [3.311, 3.587, 9.963], [6.766, 9.087, 8.804], [2.854, 0.858, 6.0], [1.548, 0.157, 5.328], [4.211, 0.313, 5.285], [1.136, 0.808, 9.876], [9.899, 6.535, 9.724], [4.313, 2.957, 11.091], [6.311, 5.959, 11.189], [9.51, 8.892, 15.014], [3.321, 5.206, 10.058], [4.683, 4.481, 6.838], [8.91, 8.762, 11.636], [6.329, 7.355, 12.057], [5.504, 6.982, 13.406], [9.632, 2.476, 9.766], [3.076, 2.492, 6.075], [5.831, 2.248, 11.263], [8.589, 5.573, 9.98], [6.43, 4.784, 8.72], [9.724, 7.855, 10.616], [9.149, 4.119, 7.733], [6.199, 3.747, 16.661], [2.651, 0.53, 7.611], [7.881, 7.743, 12.428], [9.586, 7.378, 6.719], [9.504, 0.503, 5.294], [8.792, 3.213, 5.294], [6.974, 1.133, 5.104], [1.739, 3.246, 9.982], [6.045, 9.573, 6.449], [1.262, 3.584, 13.108], [5.433, 1.809, 6.991], [8.686, 4.574, 6.239], [9.13, 0.891, 14.276], [10.086, 10.138, 14.091], [2.121, 5.866, 11.024], [1.196, 0.878, 8.244], [1.177, 10.217, 14.219], [10.424, 8.464, 5.822], [8.12, 4.842, 19.704], [9.99, -0.018, 18.285], [8.23, 10.05, 20.028], [8.218, 6.294, 18.176], [9.871, 0.995, 22.029], [3.097, 3.952, 19.706], [4.643, 7.883, 20.013], [1.419, 4.098, 16.412], [4.57, 1.183, 18.309], [10.011, 3.886, 19.651], [9.921, 8.927, 19.699], [6.558, 8.817, 19.778], [6.371, 4.774, 23.418], [1.319, 4.868, 19.587], [4.622, 8.726, 23.782], [4.673, 2.408, 20.149], [4.622, 7.358, 22.312], [2.832, 7.535, 18.108], [2.866, 3.524, 21.832], [6.37, 6.242, 22.023], [9.874, 3.523, 21.835], [9.87, 4.772, 23.421], [2.868, 0.994, 22.027], [8.219, 0.972, 18.616], [4.618, 3.477, 23.783], [1.123, 8.723, 23.784], [6.354, 5.077, 17.666], [9.87, 6.242, 22.028], [1.14, 10.087, 20.017], [1.122, 3.476, 23.795], [1.12, 0.665, 23.844], [8.12, 0.669, 23.843], [9.787, 2.452, 18.262], [8.117, 5.921, 23.842], [6.378, 3.521, 21.835], [4.622, 0.667, 23.836], [9.946, 5.272, 17.993], [4.621, 2.108, 22.311], [6.378, 8.771, 21.829], [1.151, 1.113, 18.622], [1.12, 7.357, 22.309], [1.119, 5.919, 23.842], [8.121, 7.36, 22.31], [1.431, 5.778, 17.49], [2.912, 2.505, 18.281], [9.266, 8.056, 17.97], [1.07, 2.4, 20.198], [1.025, 7.585, 20.156], [9.87, 10.02, 23.415], [2.665, 8.724, 19.741], [7.417, 3.324, 15.737], [6.202, 2.635, 17.96], [2.872, 6.243, 22.027], [6.373, 10.023, 23.414], [9.873, 8.772, 21.828], [7.942, 2.33, 20.176], [6.403, 3.785, 19.761], [8.155, 7.491, 20.168], [1.12, 2.11, 22.318], [8.123, 2.112, 22.316], [2.87, 10.019, 23.414], [8.126, 3.477, 23.793], [7.694, 0.141, 16.878], [1.14, 6.987, 16.025], [2.869, 4.772, 23.419], [6.374, 0.994, 22.024], [6.032, 0.049, 18.987], [4.622, 5.92, 23.845], [8.124, 8.726, 23.785], [4.662, 6.571, 18.056], [2.87, 8.771, 21.827], [4.834, 5.09, 19.871], [1.423, 1.271, 16.572], [2.303, 9.214, 16.101], [2.791, 2.667, 16.095], [6.429, 8.887, 15.026], [4.798, 3.755, 15.826], [2.476, 9.464, 12.391], [3.885, 8.906, 14.25], [4.603, 4.308, 13.454], [2.467, 2.962, 14.027], [3.068, -0.169, 18.522], [8.148, 6.642, 16.155], [3.358, 5.046, 17.888], [6.513, 7.728, 18.066], [8.035, 8.684, 16.326], [4.333, 1.163, 16.361], [9.939, 6.449, 14.532], [9.81, 2.739, 15.73], [6.582, 1.015, 14.852]]}, "run_times": ["melt and quench of 2 cells with the learned potential PET-MAD, 64 runs (162 atoms): 3,407 to 6,170 s each on 4 vCPUs (AMD EPYC).", "r²SCAN relaxation, 128 runs (162 atoms): 111 to 1,262 s each on 16 vCPUs (AMD EPYC, Intel Xeon).", "HSE06 single point, 4 runs (162 atoms): 439 to 702 s each on 16 vCPUs (AMD EPYC)."]}